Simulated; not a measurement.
{"formula": "LiTlZnCl4", "space_group": "P2_1/m", "property": "electric field gradients and quadrupole couplings", "method": {"name": "r²SCAN+rVV10", "program": "dft", "known_error": "In our tests on 74 crystals, 83 quadrupole couplings of various elements lay typically 10% from the measured ones, and within 25% four times in five, though small ones can be far off."}, "notes": ["The gradients are for atoms at rest. Vzz is the tensor's principal value of largest size. A coupling is the size of eQVzz/h, for the isotope's tabulated quadrupole moment Q (Stone, IAEA, INDC(NDS)-0833, 2021). A site's number counts its element's sites in the structure's order.", "Spin–orbit coupling is left out, which can move the gradients at and beside Tl. In our tests it moved some heavy elements' by next to nothing, and Bi's in Bi₂Se₃ by over half.", "We haven't compared a gradient at Tl with measurement, so the known error doesn't cover it.", "The remaining notes are on the crystal's structure and ground state.", "Without spin–orbit coupling, the gap in r²SCAN+rVV10 of a halide of Tl or Pb is typically about 10% too narrow.", "With spin–orbit coupling a gap in r²SCAN+rVV10 is usually too narrow, so it needn't be nearer the real one than the gap without."], "values": {"sites": {"Li": {"Vzz_1e21_V_per_m2": 0.025, "asymmetry": 0.36, "isotope": "7Li", "quadrupole_coupling_size_MHz": 0.025, "highest_NQR_line_MHz": 0.013}, "Tl": {"Vzz_1e21_V_per_m2": -3.28, "asymmetry": 0.69}, "Zn": {"Vzz_1e21_V_per_m2": 2.89, "asymmetry": 0.75, "isotope": "67Zn", "quadrupole_coupling_size_MHz": 8.54, "highest_NQR_line_MHz": 2.35}, "Cl1": {"Vzz_1e21_V_per_m2": 12.6, "asymmetry": 0.45, "Vzz_axis": "towards a neighbouring Zn", "isotope": "35Cl", "quadrupole_coupling_size_MHz": 24.9, "highest_NQR_line_MHz": 12.9}, "Cl2": {"Vzz_1e21_V_per_m2": 9.96, "asymmetry": 0.14, "Vzz_axis": "towards a neighbouring Zn", "isotope": "35Cl", "quadrupole_coupling_size_MHz": 19.7, "highest_NQR_line_MHz": 9.87}, "Cl3": {"Vzz_1e21_V_per_m2": 7.32, "asymmetry": 0.16, "Vzz_axis": "towards a neighbouring Zn", "isotope": "35Cl", "quadrupole_coupling_size_MHz": 14.5, "highest_NQR_line_MHz": 7.26}}}, "structure": {"cell": {"a": 5.983, "b": 6.843, "c": 8.618, "beta": 106.41}, "sites": [["Li", "2e", 0.1375, 0.25, 0.4979], ["Tl", "2e", 0.2396, 0.25, 0.063], ["Zn", "2e", 0.7741, 0.25, 0.6813], ["Cl", "2e", 0.5031, 0.25, 0.4441], ["Cl", "2e", 0.6624, 0.25, 0.908], ["Cl", "4f", 0.0448, 0.0043, 0.7059]], "relaxed_in": "r²SCAN+rVV10", "starting_structure": "a calculated one from the Alexandria database"}, "ground_state": {"method": "r²SCAN+rVV10", "program": "dft", "energy_above_hull_meV_per_atom": 34, "magnetic_order": "none"}, "notes_on_the_results": {"notes": ["By Löwdin's projections, Cl1's p orbital along the axis of Vzz holds 1.77 electrons, and the two across it 1.95 each on average; Cl2's p orbital along the axis of Vzz holds 1.78 electrons, and the two across it 1.89 each on average; Cl3's p orbital along the axis of Vzz holds 1.83 electrons, and the two across it 1.91 each on average. These counts move charge from anions to cations, so they compare only between sites with like neighbours, and to about 0.03 electron. In our tests an imbalance of under 0.2 electron followed the gradient poorly."]}, "run_times": {"this_property": ["r²SCAN+rVV10 single point with electric field gradients (14 atoms, 120 k-points): 18 s on 16 vCPUs (Intel Xeon).", "r²SCAN+rVV10 single point (14 atoms, 120 k-points): 16 s on 16 vCPUs (Intel Xeon).", "Together these used 9.1 vCPU-minutes."]}}